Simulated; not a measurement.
{"formula": "CsLuMnO3", "space_group": "Cmcm", "property": "magnetic ordering temperature, exchange couplings and magnons", "method": {"name": "r²SCAN linear response, with a classical Monte Carlo", "program": "The DFT code and UppASD 6.0.2"}, "notes": ["The spins are turned slightly, with all the electrons free to relax, and the energy is mapped on E = −Σ J e·e over pairs of unit vectors, so a positive J favours parallel spins.", "The response leaves out the U with which the crystal was relaxed.", "The Curie–Weiss temperature is much rougher than an ordering temperature, and can have the wrong sign where couplings compete.", "A coupling's neighbours are the number of such pairs that an atom of its first site has, on average.", "With the same couplings, quantum spins S would have mean-field and Curie–Weiss temperatures (S + 1)/S times as large as these classical ones.", "The remaining notes are on the crystal's structure and ground state.", "In our tests on oxides of divalent Mn or Ni, the gap in r²SCAN with a U was mostly too narrow, by up to 1.8 eV.", "r²SCAN+U can choose the wrong magnetic order, or give one to a crystal that really has none."], "caution": "Some of these results are doubtful; see the notes after them.", "values": {"neel_temperature_K": null, "mean_field_temperature_K": 204, "curie_weiss_temperature_K": -221, "model_keeps_the_order": true, "magnon_bandwidth_meV": 22, "fastest_magnon_speed_km_per_s": 12, "mean_spins_with_what_they_induce_μB": {"Mn": 4.94}, "chief_couplings": [{"pair": "Mn–Mn", "distance_Å": 3.5, "neighbours": 2, "spins": "opposed", "J_meV": -24.6}, {"pair": "Mn–Mn", "distance_Å": 4.99, "neighbours": 2, "spins": "parallel", "J_meV": -0.6}, {"pair": "Mn–Mn", "distance_Å": 6.1, "neighbours": 4, "spins": "opposed", "J_meV": -1.2}, {"pair": "Mn–Mn", "distance_Å": 8.83, "neighbours": 4, "spins": "half opposed", "J_meV": -0.47}]}, "structure": {"cell": {"a": 3.498, "b": 14.212, "c": 9.012}, "sites": [["Cs", "4c", 0, 0.3004, 0.25], ["Lu", "4a", 0, 0, 0], ["Mn", "4c", 0, 0.5756, 0.25], ["O", "4c", 0, 0.9865, 0.25], ["O", "8f", 0, 0.4022, 0.5365]], "relaxed_in": "r²SCAN+U (U = 1.7 eV on Mn)", "starting_structure": "a calculated one from the Open Quantum Materials Database"}, "ground_state": {"method": "r²SCAN+U", "program": "dft", "energy_above_hull_meV_per_atom": 54, "magnetic_order": "antiferromagnetic"}, "notes_on_the_results": {"notes": ["In this calculation it is an insulator.", "All of one atom's couplings add up to: Mn +52.7 meV. In such a sum each counts as positive where it favours this order. The model fades them out between 7 and 14 Å, and each sum is of the faded ones, though the chief couplings are given whole. In the model, parallel spins lie 55 meV per spin above this order, with the structure held.", "This order isn't quite stable in the model, but cooling it in UppASD finds nothing that is lower by a thousandth of its energy.", "In a classical Monte Carlo (UppASD) it orders at 24 K, against 204 K in mean field. In one direction the order has next to no stiffness, so the Monte Carlo's figure depends much on the shape of the sample that was simulated, and isn't given as a value.", "The magnons are from linear spin-wave theory without anisotropy. The long waves' speed in the slowest direction couldn't be settled.", "The response is on a k-mesh of 40 points, with a smearing of 0.05 eV.", "For Cr, Mn, Fe and Ni, r²SCAN's couplings are usually too strong (judging by Alaei et al., arXiv:2504.15764). Classical spins order too low, which partly hides that in the temperature."]}, "run_times": {"this_property": ["r²SCAN single point (24 atoms, 36 k-points, spin-polarised, light settings): 7 s on 16 vCPUs (AMD EPYC).", "r²SCAN single point with exchange couplings (24 atoms, 40 k-points, spin-polarised): 6.5 min on 16 vCPUs (Intel Xeon).", "UppASD, classical Heisenberg Monte Carlo temperature scan with the model's ground state and spin waves (4 spins and 200 couplings per cell, supercells of some thousands of spins): 5.1 min on 2 vCPUs (AMD EPYC).", "Together these used 1.9 vCPU-hours."]}}